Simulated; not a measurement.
{"formula": "Fe2O(SO4)2·8H2O", "space_group": "P-1", "property": "Bader charges", "method": {"name": "r²SCAN+U+rVV10 (U = 2.5 eV on Fe), with Bader's analysis of the density", "program": "our DFT code", "known_error": "In our tests on over 100 crystals, our DFT code's and VASP's mean charges of an element differed by 0.01 e in the median, and by about 0.3 e at most, in perchlorates, where our DFT code's match a calculation with all the electrons."}, "notes": ["Sites are numbered by element in the order of the structure's list, and are given only where an element's atoms differ by 0.05 e or more.", "A Bader charge is not an oxidation state: in a salt it's usually smaller, and in an alloy it also counts how the atoms share the space.", "Our own script averages the atoms' charges, and gives any maximum of the density on a bond between two like atoms of a non-metal or metalloid to those atoms.", "The remaining notes are on the crystal's structure and ground state.", "In our tests on oxides, the gap in r²SCAN with a U missed measured ones by 0.5 eV on average, and was about as often too wide as too narrow.", "r²SCAN+U+rVV10 can choose the wrong magnetic order, or give one to a crystal that really has none."], "values": {"mean_charges_e": {"Fe": 2.01, "H": 0.64, "S": 4.1, "O": -1.32}, "charges_of_unlike_sites_e": {"O1": -1.4, "O2": -1.24, "O3": -1.28, "O4": -1.19, "O5": -1.28, "O6": -1.41, "O7": -1.41, "O8": -1.25, "O9": -1.42, "O10": -1.4, "O11": -1.22, "O12": -1.22, "O13": -1.26, "O14": -1.27, "O15": -1.42, "O16": -1.41, "O17": -1.42}, "mean_basin_volumes_Å3": {"Fe": 7.6, "H": 1.8, "S": 3.5, "O": 16.2}}, "structure": {"cell": {"a": 7.104, "b": 8.876, "c": 10.861, "alpha": 106.58, "beta": 89.07, "gamma": 91.28}, "sites": [["Fe", "2i", 0.1616, 0.1005, 0.0414], ["Fe", "2i", 0.199, 0.8287, 0.7355], ["H", "2i", 0.0079, 0.2631, 0.9028], ["H", "2i", 0.0761, 0.3063, 0.7227], ["H", "2i", 0.0178, 0.0538, 0.6771], ["H", "2i", 0.1427, 0.3762, 1.0061], ["H", "2i", 0.1433, 0.7058, 0.2678], ["H", "2i", 0.1599, 0.9734, 0.5642], ["H", "2i", 0.2443, 0.5985, -0.027], ["H", "2i", 0.2847, 0.3649, 0.5949], ["H", "2i", 0.2731, 0.1047, 0.433], ["H", "2i", 0.2961, 0.6479, 0.485], ["H", "2i", 0.3245, 0.5652, 0.7642], ["H", "2i", 0.3838, 0.3164, 0.7078], ["H", "2i", 0.3677, 0.5728, 0.0801], ["H", "2i", 0.3971, 0.959, 0.4236], ["H", "2i", 0.4718, 0.702, 0.8302], ["H", "2i", 0.4782, 0.711, 0.5698], ["S", "2i", 0.1927, 0.3717, 0.322], ["S", "2i", 0.4704, 0.9018, 0.1514], ["O", "2i", 0.0159, 0.6459, 0.6767], ["O", "2i", 0.0284, 0.7544, 0.2523], ["O", "2i", 0.0514, 0.2855, 0.9929], ["O", "2i", 0.0799, 0.9433, 0.8867], ["O", "2i", 0.0718, 0.951, 0.6303], ["O", "2i", 0.2452, 0.5364, 0.3382], ["O", "2i", 0.2667, 0.2744, 0.1955], ["O", "2i", 0.2873, 0.3827, 0.6879], ["O", "2i", 0.2746, 0.3149, 0.4243], ["O", "2i", 0.2789, 0.9401, 0.1191], ["O", "2i", 0.2889, 0.5176, 0.0087], ["O", "2i", 0.3127, 0.0324, 0.4795], ["O", "2i", 0.3376, 0.6782, 0.8153], ["O", "2i", 0.3429, 0.7251, 0.5635], ["O", "2i", 0.4157, 0.1474, 0.9684], ["O", "2i", 0.4423, 0.9559, 0.7592], ["O", "2i", 0.4543, 0.7762, 0.2139]], "relaxed_in": "r²SCAN+U+rVV10 (U = 2.5 eV on Fe)", "starting_structure": "a measured one from the Crystallography Open Database"}, "ground_state": {"method": "r²SCAN+U+rVV10", "program": "our DFT code", "energy_above_hull_meV_per_atom": 4, "magnetic_order": "ferrimagnetic"}, "notes_on_the_results": {"notes": ["The remaining notes are on the crystal's structure and ground state.", "Its opposed Fe moments are equal, as in an antiferromagnet, and it counts as ferrimagnetic only because no symmetry relates their sites."]}, "run_times": {"this_property": ["Our DFT code, r²SCAN+U+rVV10 single point with Bader charges (74 atoms, 72 k-points, spin-polarised): 3.2 min on 16 vCPUs (AMD EPYC)."]}}